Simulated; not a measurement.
{"formula": "Ca6PtO8", "space_group": "Fm-3m", "property": "spin–orbit splittings at the band edges", "method": {"name": "r²SCAN with spin–orbit coupling", "program": "dft", "known_error": "In our tests on 11 semiconductors with no atom heavier than tellurium, r²SCAN's split-off energies were typically 5% under the measured ones (in Carrier and Wei, arXiv:cond-mat/0403409), while its gaps are usually too narrow, and its spin splittings have had only one test against measurement (Sakano et al., arXiv:1205.3005)."}, "notes": ["The bands, and so the gap, were made self-consistent with spin–orbit coupling, with no atom moved.", "The crystal has an inversion, which with time reversal keeps every level twofold, so no band's spins are split.", "The remaining notes are on the crystal's structure and ground state.", "In our tests on compounds of Rh, Ir, Pd, Pt or Au with oxygen or a halogen, the gap in r²SCAN was typically 30 to 50% narrower than HSE06's, which may itself be too wide.", "With spin–orbit coupling a gap in r²SCAN is usually too narrow, so it needn't be nearer the real one than the gap without."], "structure": {"cell": {"a": 9.444}, "sites": [["Ca", "24d", 0, 0.25, 0.25], ["Pt", "4a", 0, 0, 0], ["O", "8c", 0.25, 0.25, 0.25], ["O", "24e", 0.2206, 0, 0]], "relaxed_in": "r²SCAN", "starting_structure": "a guess, made by putting other elements into another crystal's structure, and relaxing or resizing it with learned potentials"}, "values": {"r²SCAN_gap_without_the_coupling_eV": 2.26, "r²SCAN_gap_with_the_coupling_eV": 2.11, "valence_top_at": "X", "conduction_bottom_at": "X", "valence_spin_splitting_meV": 0, "valence_spin_splitting_coefficient_α_eV_Å": 0, "conduction_spin_splitting_meV": 0, "conduction_spin_splitting_coefficient_α_eV_Å": 0}, "ground_state": {"method": "r²SCAN", "program": "dft", "energy_above_hull_meV_per_atom": 0, "magnetic_order": "none"}, "notes_on_the_results": {"notes": ["Without the coupling, the valence edge at X has three levels within 533 meV. With it, the second pair of levels there lies 434 meV lower than the first, and the third 862 meV lower. The closest fit to one threefold level has a split-off energy of 528 meV, with the reverse of the coupling's sign in p orbitals. That doesn't count as a value, since levels so far apart may be unrelated, and fit by chance.", "Without the coupling, the conduction edge isn't a threefold level that lies clear of the other bands, so it gets no split-off energy."]}, "run_times": {"this_property": ["r²SCAN+SOC single point with band energies (15 atoms, 4×4×4 k-mesh, with a search for the band edges over many further k-points): 9 s on 16 vCPUs (AMD EPYC)."]}}